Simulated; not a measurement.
{"formula": "Zr3Ni8Pt", "space_group": "R3m", "property": "relaxed structure and formation energy", "method": {"name": "r²SCAN", "program": "dft", "known_error": "On alloys and other crystals with few anions or none in our tests, it missed measured formation enthalpies by 0.05 eV per atom and volumes by 1.5% on average. Its competing phases and elements may have used any of our builds. Put on one zero, their energies agreed within 0.13 meV per atom in nine of ten, but about one magnetic run in fifty ended in another state."}, "notes": ["A learned potential took the relaxation's first steps, and DFT finished it. No distortion of lower symmetry was looked for, except any that an order of spins or orbitals brings, so the crystal may be unstable against one.", "The values with spin–orbit coupling rest on a further run, with no atom moved. All the others leave it out.", "The hull is built from a list of measured and predicted phases of these elements, in the same method. Most of those were relaxed by a learned potential and then loosely by DFT, which in a few left the potential's cell as it was.", "In our tests the cohesive energies of 22 transition metals missed by 0.4 eV per atom on average, and a compound carries its elements' errors in proportion.", "The states at the Fermi level are averaged over about 0.1 eV.", "A label such as Zr1 counts that element's sites, in the structure's order.", "The formation energy is relative to ω-Zr (lower in r²SCAN than its usual form), ferromagnetic fcc Ni and fcc Pt.", "Our list of phases has no other structure of this formula, so none was compared."], "structure": {"cell": {"a": 4.812, "c": 23.765}, "sites": [["Zr", "3a", 0, 0, 0], ["Zr", "3a", 0, 0, 0.129], ["Zr", "3a", 0, 0, 0.5191], ["Ni", "3a", 0, 0, 0.3208], ["Ni", "3a", 0, 0, 0.8205], ["Ni", "9b", 0.1664, 0.8336, 0.4048], ["Ni", "9b", 0.169, 0.831, 0.903], ["Pt", "3a", 0, 0, 0.6373]], "relaxed_in": "r²SCAN", "before_relaxation": {"source": "a calculated one from the Alexandria database", "space_group": "R3m", "cell": {"a": 4.863, "c": 23.98}, "sites": [["Zr", "3a", 0, 0, 0], ["Zr", "3a", 0, 0, 0.1294], ["Zr", "3a", 0, 0, 0.5189], ["Ni", "3a", 0, 0, 0.3207], ["Ni", "3a", 0, 0, 0.8202], ["Ni", "9b", 0.1663, 0.8337, 0.4047], ["Ni", "9b", 0.1689, 0.8311, 0.9028], ["Pt", "3a", 0, 0, 0.6374]]}}, "values": {"formation_energy_eV_per_atom": -0.502, "energy_above_hull_meV_per_atom": 29, "cohesive_energy_eV_per_atom": 5.5, "band_gap_eV": 0.0, "states_at_fermi_level_per_eV_per_atom": 0.67, "unenhanced_sommerfeld_coefficient_mJ_per_K2_per_mol_of_atoms": 1.58, "density_g_per_cm3": 9.81, "volume_Å3_per_atom": 13.24, "magnetic_order": "none", "formation_energy_with_spin_orbit_eV_per_atom": -0.499, "band_gap_with_spin_orbit_eV": 0.0, "states_at_fermi_level_with_spin_orbit_per_eV_per_atom": 0.67, "dimensions_of_bonding": 3, "is_polar": true, "nearest_neighbours_Å": {"Ni–Ni": 2.37, "Zr–Ni": 2.69, "Ni–Pt": 2.77}, "neighbours": {"Zr1": "12 Ni (3 at 2.70, 3 at 2.79 and 6 at 2.94 Å), 3 Pt at 2.86 Å and 1 Zr at 3.07 Å", "Zr2": "12 Ni (6 at 2.77, 3 at 2.84 and 3 at 2.89 Å) and 4 Zr (1 at 3.07 and 3 at 3.09 Å)", "Zr3": "12 Ni (6 at 2.69, 3 at 2.88 and 3 at 3.05 Å), 1 Pt at 2.81 Å and 3 Zr at 3.09 Å", "Ni1": "6 Ni at 2.43 Å, 3 Zr at 2.79 Å and 3 Pt at 2.81 Å [icosahedron]", "Ni2": "6 Ni (3 at 2.40 and 3 at 2.41 Å) and 6 Zr (3 at 2.84 and 3 at 2.88 Å) [icosahedron]", "Ni3": "6 Ni (3 at 2.40, 2 at 2.41 and 1 at 2.43 Å), 5 Zr (2 at 2.77, 2 at 2.94 and 1 at 3.05 Å) and 1 Pt at 2.77 Å [icosahedron]", "Ni4": "6 Ni at 2.37 to 2.44 Å, 4 Zr (2 at 2.69, 1 at 2.70 and 1 at 2.89 Å) and 2 Pt at 2.89 Å [icosahedron]", "Pt": "12 Ni (3 at 2.77, 3 at 2.81 and 6 at 2.89 Å) and 4 Zr (1 at 2.81 and 3 at 2.86 Å)"}, "lowest_mixture_of_other_formulas": [{"formula": "ZrNi3", "space_group": "P6_3/mmc", "share_of_atoms": 0.667, "formation_energy_eV_per_atom": -0.441, "structure_is_from": "the Materials Project"}, {"formula": "ZrNi2Pt", "space_group": "Cmcm", "share_of_atoms": 0.333, "formation_energy_eV_per_atom": -0.709, "structure_is_by_analogy": true}], "energy_above_that_mixture_meV_per_atom": 29}, "notes_on_the_results": {"notes": ["No lower state came from starting with parallel or opposed spins. The relaxation ended with a net 0.08 μB in its cell of 12 atoms, which counts as only a trace, so the final run had no spin."]}, "run_times": {"relaxation_and_ground_state": ["The learned potential PET-OMat, first guess at the structure, which DFT may not use (12 atoms): 9 s on 4 vCPUs (Intel Xeon).", "r²SCAN single point, 10 runs (12 atoms): from 22 s (242 k-points, light settings) to 90 s (242 k-points, spin-polarised, light settings) on 4 vCPUs (Intel Xeon), summing to 8.3 min.", "r²SCAN single point, 2 runs (12 atoms, 242 k-points, spin-polarised, light settings): 25 to 92 s each on 16 vCPUs.", "r²SCAN relaxation, 2 runs (12 atoms, 256 k-points, spin-polarised): 22 s (5 steps) and 52 s (4 steps) on 16 vCPUs.", "r²SCAN single point with band energies (12 atoms, 256 k-points, bands at 154 k-points): 13 s on 16 vCPUs (AMD EPYC).", "r²SCAN single point with density of states (12 atoms, 108 k-points, 864-point k-mesh for the density of states): 38 s on 4 vCPUs (Intel Xeon).", "r²SCAN+SOC single point with density of states (12 atoms, 108 k-points, 864-point k-mesh for the density of states): 30 s on 16 vCPUs (AMD EPYC).", "Together these used 99 vCPU-minutes."]}}